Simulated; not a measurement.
{"formula": "AgCuF6", "space_group": "R-3", "property": "refractive index and optical absorption", "method": {"name": "r²SCAN by independent particles, moved to HSE06's gap, without excitons, local fields, phonons or spin–orbit coupling", "program": "dft", "known_error": "We have no test on magnets, and in our tests on 54 other crystals with direct gaps over 1.2 eV, it missed the refractive index measured below the gap by 3% on average."}, "notes": ["The onsets share the error of HSE06's gap. In our tests on 44 magnetic insulators of 3d metals, HSE06 missed the measured gap, mostly an edge of absorption, by 0.7 eV on average, and was usually too wide.", "Coordinates of k are in the reciprocal axes of the conventional cell.", "The remaining notes are on the crystal's structure and ground state.", "r²SCAN can choose the wrong magnetic order, or give one to a crystal that really has none."], "caution": "Some of these results are doubtful; see the notes after them.", "structure": {"cell": {"a": 5.027, "c": 13.683}, "sites": [["Ag", "3a", 0, 0, 0], ["Cu", "3b", 0, 0, 0.5], ["F", "18f", 0.018, 0.3742, 0.246]], "relaxed_in": "r²SCAN", "starting_structure": "a calculated one from the Alexandria database"}, "values": {"refractive_index_at_long_wavelengths": 2.25, "electronic_permittivity": 5.05, "refractive_index_at_589_nm": 2.53, "refractive_index_at_589_nm_by_polarisation": {"across c": 2.49, "along c": 2.61}, "birefringence_at_long_wavelengths": 0.086, "birefringence_at_589_nm": 0.118, "abbe_number": null, "onset_of_direct_absorption_at_1_per_μm_eV": 3.11, "onset_above_band_gap_eV": 0.57, "onset_of_direct_absorption_at_10_per_μm_eV": 3.18, "direct_absorption_at_589_nm_per_μm": 0, "efficiency_of_an_ideal_solar_cell_0.5_μm_thick_by_direct_absorption_percent": 2.7}, "ground_state": {"method": "r²SCAN", "program": "dft", "energy_above_hull_meV_per_atom": 1, "magnetic_order": "ferrimagnetic"}, "notes_on_the_results": {"notes": ["Every transition is moved up by 1.75 eV, which makes the least direct gap 3.10 eV, as in HSE06. The band gap in HSE06 is 2.55 eV, and without a phonon or the flip of a spin nothing is absorbed between the two.", "The transition across r²SCAN's least direct gap, at the zone-boundary point k = (0.5, 0, 0.5), is weak: its Kane energy 2|p|²/m is 0.28 eV, as a mean over polarisations (0.40 across c and 0.03 along c). The first transition at that point whose mean Kane energy is 1 eV or more lies 0.15 eV higher. But absorption is strong just above that gap, so the transition across the least direct gap doesn't describe the edge.", "The polarisations' onsets lie close together: their spread, from where one reaches 1 per μm to where all do, is 0.06 eV.", "Up to 10 eV, the mean ε₂, smoothed by 0.1 eV, has peaks of 18 at 3.5 eV, 8.1 at 4.7 eV and 1.1 at 6.8 eV.", "The mean index rises by 0.3189 from 656 to 486 nm, for an Abbe number of 4.8, which doesn't count, since with the flip of a spin the crystal could absorb some of that light across its band gap.", "Sunlight (AM1.5G) offers 5.7 mA/cm² above the band gap of 2.55 eV, of which a film 500 nm thick on a mirror, with no reflection at its front, absorbs 1.3 by direct transitions. With only the radiative loss of a perfect absorber with that gap, a film's efficiency would be 2.7%. That is as uncertain as the absorption near the edge.", "The shift exceeds the gap that it corrects, so the strength of the absorption near the edge is uncertain. Where that absorption is strong, the index is uncertain too, even at long wavelengths. In a magnet one shift for all transitions is crude, and those within an ion's own shell, which colour many such crystals, are missing.", "The remaining notes are on the crystal's structure and ground state.", "Without a U, the gap in r²SCAN of a compound with moments on an open d shell can be several times too narrow."]}, "run_times": {"this_property": ["HSE06 single point with band energies (8 atoms, 4×4×4 k-mesh, bands at 1 k-point, spin-polarised): 12 s on 16 vCPUs (AMD EPYC).", "r²SCAN single point with independent-particle optics (8 atoms, 432 k-points, 63 bands, k·p interpolation between the k-points, spin-polarised): 47 s on 4 vCPUs (AMD EPYC).", "r²SCAN single point with independent-particle optics (8 atoms, 432 k-points, 1 k-point for the optics, 11 empty bands, spin-polarised): 40 s on 4 vCPUs (AMD EPYC).", "Together these used 9.0 vCPU-minutes."]}}